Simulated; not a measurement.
{"formula": "In(NO3)3", "space_group": "Cc", "property": "Pockels effect", "method": {"name": "r²SCAN perturbation theory for χ⁽²⁾, the Raman tensors, the Born charges and the vibrations at Γ, in a clamped cell at 0 K and at low optical frequency", "program": "The DFT code, with our own scripts for combining those by Veithen, Gonze and Ghosez's formula", "known_error": "In our tests on ten bulk crystals with gaps over 1.5 eV in r²SCAN, a main entry was typically 16% from the measured one and 0.6 to 1.3 times it, but three or four times off against films of AlN and GaN, and other entries were rougher."}, "notes": ["r is in Voigt's notation, with x along a, y along b and z normal to both. Symmetry gives the entries that aren't listed, and all change sign in the inverted crystal.", "Each largest value is over all polarisations of the light and directions of the field. The field's sense, which isn't given, is the one that makes r positive, and its parts' signs follow that.", "A field E changes the refractive index n by −n³rE/2.", "The electrons' and the ions' parts are given for the six largest entries only.", "The remaining notes are on the crystal's structure and ground state.", "The gap in r²SCAN is typically 20 to 30% too narrow, by our tests."], "caution": "The crystal's structure or ground state is in some doubt; see the notes after the results.", "values": {"largest_r_pm_per_V": 4.05, "largest_n3r_pm_per_V": 14.9, "largest_n3r_over_the_permittivity_along_the_field_pm_per_V": 2.67, "of_the_largest_r": {"light_polarised": "at θ = 7° from z and φ = 0° from x", "field": "at θ = 1° from z and φ = 0° from x", "electrons_part_pm_per_V": 2.05, "ions_part_pm_per_V": 2.0, "clamped_permittivity_along_the_field": 5.59, "vibrations_that_give_most": [{"frequency_cm-1": 130, "part_pm_per_V": 0.79, "kinetic_energy": "65% on O and 28% on In"}, {"frequency_cm-1": 253, "part_pm_per_V": 0.56, "kinetic_energy": "93% on O"}]}, "r_pm_per_V": {"r33": 3.97, "r42": 0.97, "r23": 0.96, "r11": 0.83, "r62": 0.71, "r21": 0.56, "r53": 0.55, "r51": -0.27, "r13": -0.17, "r31": 0.15}, "electrons_parts_pm_per_V": {"r33": 2.0, "r42": 0.29, "r23": 0.3, "r11": -0.55, "r62": 0.7, "r21": 0.69}, "ions_parts_pm_per_V": {"r33": 1.97, "r42": 0.68, "r23": 0.65, "r11": 1.38, "r62": 0.01, "r21": -0.13}, "refractive_indices_for_light_polarised": {"at θ = 83° from z and φ = 180° from x": 1.503, "along b": 1.517, "at θ = 7° from z and φ = 0° from x": 1.545}}, "structure": {"cell": {"a": 13.713, "b": 7.641, "c": 8.842, "beta": 122.23}, "sites": [["In", "4a", 0, 0.2292, 0], ["N", "4a", 0.0294, 0.4918, 0.7616], ["N", "4a", 0.2309, 0.162, 0.1845], ["N", "4a", 0.4321, 0.4388, 0.6996], ["O", "4a", 0.0424, 0.3321, 0.8116], ["O", "4a", 0.0559, 0.3864, 0.3635], ["O", "4a", 0.1615, 0.0593, 0.0649], ["O", "4a", 0.1908, 0.2958, 0.2156], ["O", "4a", 0.3361, 0.1312, 0.2678], ["O", "4a", 0.3648, 0.3312, 0.5858], ["O", "4a", 0.4074, 0.5103, 0.8023], ["O", "4a", 0.4879, 0.0118, 0.5952], ["O", "4a", 0.5246, 0.4723, 0.7075]], "relaxed_in": "r²SCAN", "starting_structure": "a calculated one from the Alexandria database"}, "ground_state": {"method": "r²SCAN", "program": "dft", "energy_above_hull_meV_per_atom": 0, "magnetic_order": "none"}, "notes_on_the_results": {"notes": ["The electrons' response keeps r²SCAN's own gap, which is about 3.8 eV on its k-mesh, though a mesh can miss the band edges. The cell is clamped, as above its acoustic resonances, so the part that a piezoelectric strain adds is left out.", "The product n³r is largest for about the same light and field as r.", "The ratio of n³r to the clamped permittivity along the field is largest for about the same light and field as r.", "The remaining notes are on the crystal's structure and ground state.", "The crystal's relaxation moved far from the starting structure."]}, "run_times": {"this_property": ["r²SCAN DFPT Raman tensors and χ⁽²⁾ with their ground state (26 atoms, 2×2×2 k-mesh, 3×3×3 k-mesh for the density and further k-points of its own for the field's response): 2.2 min on 16 vCPUs (Intel Xeon).", "r²SCAN DFPT Γ-point phonons, permittivity and Born charges with their ground state (26 atoms, 3×3×3 k-mesh, further k-points of its own for the field's response): 82 s on 16 vCPUs (AMD EPYC).", "Together these used 57 vCPU-minutes."]}}